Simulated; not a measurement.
{"formula": "Ba2CuAuN", "space_group": "P4/mmm", "property": "Bader charges", "method": {"name": "r²SCAN+rVV10, with Bader's analysis of the density", "program": "our DFT code", "known_error": "In our tests on over 100 crystals, our DFT code's and VASP's mean charges of an element differed by 0.01 e in the median, and by about 0.3 e at most, in perchlorates, where our DFT code's match a calculation with all the electrons."}, "notes": ["A Bader charge is not an oxidation state: in a salt it's usually smaller, and in an alloy it also counts how the atoms share the space.", "Our own script averages the atoms' charges, and gives any maximum of the density on a bond between two like atoms of a non-metal or metalloid to those atoms.", "Electrons between the atoms, as in an electride, count as an atom's unless the density has a maximum there.", "The values leave out spin–orbit coupling."], "structure": {"cell": {"a": 5.673, "c": 3.709}, "sites": [["Ba", "2e", 0, 0.5, 0.5], ["Cu", "1a", 0, 0, 0], ["Au", "1c", 0.5, 0.5, 0], ["N", "1b", 0, 0, 0.5]], "relaxed_in": "r²SCAN+rVV10", "starting_structure": "a calculated one from the Alexandria database"}, "values": {"mean_charges_e": {"Ba": 1.25, "Cu": 0.19, "Au": -1.13, "N": -1.55}, "mean_basin_volumes_Å3": {"Ba": 25.8, "Cu": 18.4, "Au": 34.3, "N": 15.1}}, "ground_state": {"method": "r²SCAN+rVV10", "program": "our DFT code", "energy_above_hull_meV_per_atom": 74, "magnetic_order": "none"}, "run_times": {"this_property": ["Our DFT code, r²SCAN+rVV10 single point with Bader charges (5 atoms, 720 k-points): 27 s on 4 vCPUs (Intel Xeon)."]}}